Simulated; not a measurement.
{"material": "amorphous SiO₂/largely crystalline HfO₂ with an oxide layer of 75% Ta and 25% Dy", "family": "dipole layers between amorphous silica and largely crystalline hafnia", "design": {"dopant": "Dy", "codopant": "Ta", "share": 75}, "added_cations_1e14_per_cm2": {"Dy": 1.81, "Ta": 5.44}, "method": "Learned potentials made this structure. NEP89 quenched the two films, and PET-MAD relaxed them, and then, with every mass set to 25 u, melted the middle of the stack at 5000 K, held it at 3200 K for 4.5 ps, cooled it to 1400 K in 9 ps and then to 100 K, and relaxed it. r²SCAN in our DFT code at 500 eV (PAW, Γ point, dipole correction) then relaxed it for up to 12 steps, towards 0.12 eV/Å. Atoms tagged 0 stayed where the potentials put them, and those tagged 2 moved as one body. The undoped stacks' and crystalline oxides' values were calculated beforehand in our DFT code, with the same PAW files. A threshold shift is the vacuum step of a blank, which is the same stack with a layer of HfO₂, less this stack's. The learned potential is poor for open 4f shells, so it melted Y in place of Dy, and only the DFT relaxation tells the two apart. There Dy is trivalent, with its 4f electrons held in the core, so their levels are left out of the gap.", "check_against_measurements": "This method missed its check: for six elements, differences between mean shifts were 0.32 V off, where 0.25 was allowed and predicting no change gives 0.44. That supports a large change's direction, and not its size. The other quantities are unchecked. Measured with Dy alone, in other stacks: about −0.25 V from a 1 nm cap, of which an unknown share reached the interface (Van Elshocht et al., Journal of Vacuum Science and Technology B 27, 209, 2009).", "limits": "There is no silicon channel, gate metal or fixed charge, and the layer was put at the interface by hand. The potentials have no explicit long-range electrostatics. PET-MAD's energies favour large dipoles more than r²SCAN's do, so it probably exaggerates differences between layers. The slab's free faces can set its gap. The melt's height is fixed by an assumed volume for each oxide, which the added thickness mostly repeats.", "note": "This is one small glass. Its step scatters from glass to glass by 0.6 to 1.2 V, depending on the layer, so only the mean of many is a prediction. A state's shares are as our DFT code divides it among the atoms, and another division would give other shares.", "caution": "Some of these results are doubtful; see the notes after them.", "zero_of_the_shifts": "The blank only adds HfO₂ to HfO₂, which should shift nothing, yet its vacuum step lies 0.26 ± 0.05 V from that of the stack with no layer, for an unknown cause. So the zero of these shifts is unsure by about that much, and those from the blank were mostly more negative than the measured ones. This layer's mean shift is negative from the blank and positive from the stack with no layer, so the calculation doesn't show which way it moves a threshold.", "threshold_shift_of_all_cells_V": {"mean": -0.129, "standard_error": 0.079, "cells": 127, "mean_from_the_stack_with_no_layer": 0.136}, "r2SCAN": {"vacuum_step_hafnia_less_silica_eV": -0.505, "slab_gap_eV": 3.547, "highest_filled_state_shares": {"Si": 0.0, "O": 0.96, "Hf": 0.04, "Ta": 0.0, "Dy": 0.0}, "lowest_empty_state_shares": {"Si": 0.01, "O": 0.33, "Hf": 0.04, "Ta": 0.61, "Dy": 0.01}, "threshold_shift_V": -0.736, "largest_force_left_eV_per_angstrom": 0.06, "dopants": {"Dy": {"effective_coordination_number": 5.06, "oxygen_bond_angstrom": 2.266, "share_of_its_oxygens_on_Si": 0.5, "share_of_its_oxygens_on_Hf": 0.42}, "Ta": {"effective_coordination_number": 5.07, "oxygen_bond_angstrom": 1.946, "share_of_its_oxygens_on_Si": 0.41, "share_of_its_oxygens_on_Hf": 0.44}}, "Si_O_Si_bridges": 40, "oxygens_on_one_Si": 16, "O_O_bonds": 0}, "structure_from_the_learned_potentials": {"cell_angstrom": [10.5, 10.5, 30.0], "elements": "Si Si O O O O Si Si O Si Si Si O O Si O O O O O Si Si Si O Si Si O O Si Si O Si O O O O O Si Si O O O O O O O O O O O Si O Si O O O Si O O O Si O O O O O O O O Si Si O O O O O Hf Hf Hf O O O Hf O O O O O Hf O Hf O Hf O O O O Hf O O Hf O Hf Hf Hf O O Hf Hf O Hf O O O O O Hf O O O O O Hf Hf Hf O Hf O Hf O O O O O O Hf O O O O O Hf O Hf O O O O O O O Ta O O Ta O O O Ta O Dy O Ta Ta O O O Dy Ta O", "tags": "11101110100010000010101010011111000100001110011001001010010111100110010111211111121212222121212112221222111211222212111221212112221111222222112111111111111111111111111111", "positions_angstrom": [[1.328, 0.559, 12.354], [8.089, 1.046, 9.36], [9.485, 7.276, 12.18], [2.651, 1.291, 7.418], [2.224, 0.196, 13.625], [0.803, 2.13, 12.573], [3.392, 8.194, 12.768], [8.625, 1.405, 6.308], [6.911, 7.382, 12.963], [2.862, 2.906, 7.348], [1.826, 6.92, 8.701], [10.411, 3.842, 6.259], [4.195, 6.793, 12.746], [6.499, 3.457, 7.582], [7.624, 4.631, 7.626], [4.256, 3.054, 6.427], [7.015, 5.874, 6.802], [8.949, 10.359, 5.886], [4.066, 9.072, 13.96], [7.37, 8.236, 5.76], [9.062, 0.22, 11.986], [3.783, 0.12, 7.455], [2.764, 4.385, 10.137], [3.461, 9.398, 6.424], [7.97, 7.963, 11.953], [7.291, 8.768, 8.966], [8.755, 1.414, 7.952], [1.641, 3.456, 10.742], [0.29, 3.354, 11.56], [8.05, 3.759, 10.353], [8.005, 9.576, 12.42], [3.738, 5.27, 12.777], [2.096, 7.242, 5.555], [6.136, 8.044, 8.076], [7.091, 1.838, 5.822], [4.489, 5.348, 17.414], [9.135, 4.276, 7.171], [0.604, 6.722, 6.042], [6.324, 7.329, 6.613], [3.176, 3.6, 8.807], [8.697, 1.664, 12.592], [10.484, 10.183, 12.501], [7.331, 2.356, 9.921], [7.843, 4.937, 9.189], [9.776, 2.42, 5.676], [7.587, 7.997, 10.363], [1.681, 8.375, 9.491], [1.421, 3.504, 6.842], [3.222, 7.095, 7.878], [9.638, 3.33, 10.434], [3.409, 7.758, 6.4], [8.639, 8.682, 8.007], [5.567, 6.472, 17.104], [4.869, 7.239, 5.891], [3.622, 8.843, 11.299], [10.0, 7.893, 5.777], [8.78, 8.806, 6.359], [1.975, 0.245, 10.88], [7.026, 10.352, 9.214], [7.579, 4.047, 11.866], [4.837, 3.044, 14.54], [2.172, 5.186, 13.234], [3.902, 4.606, 11.283], [5.224, 0.85, 7.231], [3.758, 9.966, 8.916], [4.497, 4.524, 13.993], [2.034, 5.812, 9.849], [0.204, 5.249, 5.422], [0.657, 6.54, 7.66], [2.735, 9.492, 10.108], [5.748, 2.313, 6.71], [9.196, 0.448, 10.387], [2.406, 3.896, 16.827], [9.177, 2.798, 20.373], [7.819, 2.509, 24.573], [6.155, 0.954, 18.581], [5.03, 4.168, 20.369], [0.021, 4.312, 20.472], [4.808, 7.559, 20.465], [0.56, 9.519, 20.89], [3.489, 3.258, 19.103], [2.569, 6.014, 24.566], [7.054, 9.728, 19.171], [10.261, 2.512, 24.516], [2.63, 9.455, 16.402], [7.821, 6.008, 24.568], [2.562, 9.513, 24.57], [10.215, 7.765, 22.559], [8.966, 7.761, 24.145], [8.45, 7.617, 15.504], [6.379, 9.509, 23.045], [1.366, 1.675, 16.038], [8.966, 0.758, 24.148], [10.035, 3.723, 15.771], [7.492, 4.256, 22.756], [5.59, 2.972, 15.953], [6.072, 9.148, 20.782], [3.713, 0.76, 24.146], [4.965, 0.759, 22.561], [7.494, 0.757, 22.76], [9.802, 1.763, 16.528], [4.966, 7.758, 22.559], [3.713, 7.762, 24.143], [3.715, 4.261, 24.147], [0.083, 0.963, 20.203], [2.351, 7.006, 17.771], [9.289, 6.287, 17.687], [1.129, 6.014, 23.04], [9.13, 8.552, 17.127], [3.687, 5.783, 19.989], [6.379, 6.008, 23.044], [7.493, 7.76, 22.758], [4.965, 4.26, 22.562], [10.216, 0.76, 22.56], [9.895, 10.241, 16.537], [10.262, 6.013, 24.513], [8.852, 5.57, 15.845], [9.053, 5.797, 20.374], [0.37, 8.454, 18.521], [2.243, 7.765, 22.751], [2.244, 0.764, 22.754], [8.562, 0.39, 19.762], [6.378, 2.506, 23.046], [7.492, 2.321, 19.514], [1.126, 9.514, 23.04], [6.142, 5.993, 20.88], [6.523, 1.342, 16.557], [10.257, 9.514, 24.515], [1.13, 2.513, 23.042], [2.568, 2.513, 24.571], [7.015, 5.721, 16.959], [0.295, 2.027, 18.339], [8.419, 8.132, 19.269], [0.967, 6.2, 20.947], [5.004, 9.509, 24.513], [8.966, 4.258, 24.143], [5.01, 2.509, 24.519], [5.012, 6.013, 24.519], [7.814, 9.51, 24.578], [2.244, 4.262, 22.756], [3.463, 8.668, 19.491], [7.654, 6.065, 18.986], [10.216, 4.259, 22.557], [10.221, 7.683, 20.429], [8.112, 2.282, 17.581], [1.114, 2.53, 20.938], [7.337, 9.565, 17.133], [3.472, 2.18, 14.512], [5.9, 7.302, 18.595], [7.779, 4.505, 14.507], [1.788, 7.799, 12.904], [7.633, 2.96, 13.517], [5.242, 7.489, 15.961], [5.86, 2.417, 13.416], [3.429, 0.189, 15.143], [5.366, 0.154, 15.298], [10.396, 4.576, 12.55], [6.686, 4.212, 19.154], [2.344, 2.125, 17.837], [6.067, 2.53, 20.946], [6.429, 8.597, 14.671], [0.074, 6.22, 14.759], [2.745, 5.272, 18.287], [0.471, 6.411, 13.014], [3.695, 1.201, 16.979], [1.045, 4.662, 18.843], [1.92, 0.345, 18.861], [1.51, 3.57, 14.856], [2.173, 8.993, 18.183], [8.017, 1.692, 15.13]]}, "structure_after_r2SCAN": {"cell_angstrom": [10.5, 10.5, 30.0], "elements": "Si Si O O O O Si Si O Si Si Si O O Si O O O O O Si Si Si O Si Si O O Si Si O Si O O O O O Si Si O O O O O O O O O O O Si O Si O O O Si O O O Si O O O O O O O O Si Si O O O O O Hf Hf Hf O O O Hf O O O O O Hf O Hf O Hf O O O O Hf O O Hf O Hf Hf Hf O O Hf Hf O Hf O O O O O Hf O O O O O Hf Hf Hf O Hf O Hf O O O O O O Hf O O O O O Hf O Hf O O O O O O O Ta O O Ta O O O Ta O Dy O Ta Ta O O O Dy Ta O", "tags": "11101110100010000010101010011111000100001110011001001010010111100110010111211111121212222121212112221222111211222212111221212112221111222222112111111111111111111111111111", "positions_angstrom": [[1.23, 0.542, 12.24], [8.078, 1.048, 9.353], [9.407, 7.246, 12.144], [2.651, 1.291, 7.418], [2.174, 0.173, 13.456], [0.721, 2.107, 12.49], [3.31, 8.185, 12.696], [8.625, 1.405, 6.308], [6.808, 7.364, 12.891], [2.862, 2.906, 7.348], [1.826, 6.92, 8.701], [10.411, 3.842, 6.259], [4.131, 6.8, 12.648], [6.499, 3.457, 7.582], [7.624, 4.631, 7.626], [4.256, 3.054, 6.427], [7.015, 5.874, 6.802], [8.949, 10.359, 5.886], [3.983, 9.068, 13.866], [7.37, 8.236, 5.76], [8.982, 0.208, 11.961], [3.783, 0.12, 7.455], [2.74, 4.381, 10.127], [3.461, 9.398, 6.424], [7.903, 7.937, 11.925], [7.291, 8.768, 8.966], [8.755, 1.414, 7.952], [1.589, 3.467, 10.701], [0.233, 3.351, 11.506], [8.01, 3.751, 10.328], [7.932, 9.554, 12.376], [3.682, 5.282, 12.719], [2.096, 7.242, 5.555], [6.136, 8.044, 8.076], [7.091, 1.838, 5.822], [4.285, 5.326, 17.218], [9.135, 4.276, 7.171], [0.604, 6.722, 6.042], [6.324, 7.329, 6.613], [3.176, 3.6, 8.807], [8.601, 1.656, 12.532], [10.403, 10.165, 12.476], [7.294, 2.349, 9.894], [7.843, 4.937, 9.189], [9.776, 2.42, 5.676], [7.572, 7.967, 10.331], [1.631, 8.386, 9.432], [1.421, 3.504, 6.842], [3.222, 7.095, 7.878], [9.595, 3.328, 10.378], [3.409, 7.758, 6.4], [8.639, 8.682, 8.007], [5.353, 6.461, 16.903], [4.869, 7.239, 5.891], [3.542, 8.854, 11.243], [10.0, 7.893, 5.777], [8.78, 8.806, 6.359], [1.86, 0.247, 10.761], [7.026, 10.352, 9.214], [7.514, 4.065, 11.817], [4.695, 3.039, 14.433], [2.105, 5.194, 13.122], [3.888, 4.573, 11.254], [5.224, 0.85, 7.231], [3.758, 9.966, 8.916], [4.416, 4.55, 13.948], [2.029, 5.822, 9.852], [0.204, 5.249, 5.422], [0.657, 6.54, 7.66], [2.676, 9.502, 10.052], [5.748, 2.313, 6.71], [9.186, 0.447, 10.368], [2.203, 3.874, 16.626], [8.938, 2.762, 20.171], [7.513, 2.496, 24.346], [5.932, 0.926, 18.4], [4.766, 4.149, 20.14], [-0.219, 4.285, 20.245], [4.534, 7.546, 20.247], [0.29, 9.496, 20.67], [3.262, 3.229, 18.898], [2.263, 6.001, 24.34], [6.807, 9.689, 18.968], [9.954, 2.499, 24.289], [2.424, 9.43, 16.182], [7.515, 5.995, 24.341], [2.256, 9.5, 24.344], [9.908, 7.752, 22.332], [8.659, 7.748, 23.919], [8.327, 7.598, 15.332], [6.072, 9.496, 22.819], [1.166, 1.665, 15.85], [8.66, 0.745, 23.921], [9.846, 3.694, 15.575], [7.186, 4.243, 22.529], [5.435, 2.936, 15.845], [5.799, 9.133, 20.56], [3.406, 0.747, 23.919], [4.659, 0.746, 22.334], [7.188, 0.744, 22.533], [9.619, 1.75, 16.355], [4.659, 7.745, 22.332], [3.407, 7.749, 23.916], [3.409, 4.248, 23.921], [-0.18, 0.938, 20.009], [2.1, 6.989, 17.481], [9.081, 6.229, 17.54], [0.823, 6.001, 22.813], [8.936, 8.541, 16.961], [3.419, 5.784, 19.75], [6.073, 5.995, 22.818], [7.187, 7.747, 22.531], [4.659, 4.246, 22.336], [9.91, 0.747, 22.333], [9.722, 10.223, 16.406], [9.956, 6.0, 24.286], [8.704, 5.561, 15.703], [8.798, 5.763, 20.172], [0.138, 8.394, 18.324], [1.937, 7.751, 22.525], [1.938, 0.75, 22.528], [8.307, 0.348, 19.571], [6.072, 2.493, 22.819], [7.246, 2.299, 19.34], [0.82, 9.501, 22.814], [5.871, 5.984, 20.652], [6.364, 1.304, 16.418], [9.951, 9.501, 24.288], [0.823, 2.499, 22.816], [2.262, 2.5, 24.345], [6.815, 5.742, 16.776], [0.093, 2.041, 18.153], [8.177, 8.111, 19.058], [0.706, 6.179, 20.724], [4.698, 9.496, 24.286], [8.66, 4.244, 23.916], [4.704, 2.496, 24.293], [4.705, 6.0, 24.292], [7.508, 9.496, 24.352], [1.938, 4.249, 22.529], [3.217, 8.651, 19.236], [7.389, 6.034, 18.81], [9.909, 4.245, 22.331], [9.96, 7.647, 20.218], [7.937, 2.262, 17.434], [0.861, 2.51, 20.718], [7.131, 9.557, 16.909], [3.321, 2.196, 14.38], [5.651, 7.3, 18.393], [7.55, 4.475, 14.448], [1.714, 7.798, 12.853], [7.487, 2.946, 13.442], [5.034, 7.481, 15.765], [5.712, 2.421, 13.289], [3.299, 0.184, 15.008], [5.224, 0.17, 15.139], [10.337, 4.537, 12.54], [6.443, 4.182, 18.946], [2.122, 2.112, 17.657], [5.785, 2.522, 20.727], [6.297, 8.612, 14.572], [-0.001, 6.199, 14.704], [2.512, 5.284, 18.044], [0.408, 6.405, 12.966], [3.488, 1.17, 16.818], [0.832, 4.645, 18.632], [1.652, 0.302, 18.63], [1.329, 3.546, 14.66], [1.921, 8.978, 17.952], [7.86, 1.64, 14.997]]}, "notes_on_the_results": {"known_limit": "Where our DFT code holds a lanthanide's 4f shell in the core, it uses pslibrary's PAW files with an added f projector. That projector was set by agreement with VASP, so a repeat in VASP isn't wholly independent. "}, "run_times": ["melt and quench of 2 cells with the learned potential PET-MAD, 64 runs (170 atoms): 2,599 to 6,915 s each on 4 vCPUs (AMD EPYC, Intel Xeon).", "r²SCAN relaxation in our DFT code, 128 runs (170 atoms): 125 to 1,267 s each on 16 vCPUs (AMD EPYC, Intel Xeon).", "HSE06 single point in our DFT code, 4 runs (170 atoms): 543 to 1,200 s each on 16 vCPUs (AMD EPYC, Intel Xeon)."]}